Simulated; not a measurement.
{"formula": "SrPd3P", "space_group": "Cm", "property": "orbital make-up of the electronic states", "method": {"name": "r²SCAN, with Löwdin's projections of the states", "program": "our DFT code", "known_error": "In our tests on 61 crystals, our DFT code and VASP agreed within 0.05 eV on a centre and 1 point on a share nine times in ten, but another choice of orbitals often changes a share by 10 to 60% of itself, and typically moves a centre by 0.1 eV, or by 0.3 for an early metal's d and 0.7 for a metal's p."}, "notes": ["Our DFT code projects the states on free atoms' orbitals, made orthogonal by Löwdin's method, and our own script averages over energy, so counts and shares are approximate.", "A shell's centre is the mean energy of the middle 80% of its filled states, over all its element's atoms, and its marks are the means around their 10% and 90% points. Its count includes its share of the bonds, so a formally empty shell has one too.", "Energies are from the Fermi level, and states are counted down to −12 eV, or −17 for P 3p. A shell may have gaps between its marks, so its centre is a mean and needn't be a level. Weight in a distant band can pull a mark far out, and the centre too.", "Densities of states are of both spins, and are converged to about 5%, except beside narrow peaks and in dips. Those at the Fermi level are averaged over about 0.1 eV, so beside a steep edge they take in its tail.", "The rest of the states lies in shells that aren't named, such as most elements' outer s, or in no orbital, as between the atoms. Most metals' empty p shells aren't projected on, so their neighbours' counts and shares take in part of that weight.", "The empty d shell of Sr is projected on for the shares, and not for the counts.", "The d shell of Sr is wide enough to take in part of the neighbours' states, so its weight at the Fermi level can be too high."], "values": {"filled_shells": {"Pd 4d": {"electrons_per_atom": 9.4, "centre_eV": -3.05, "lower_mark_eV": -4.9, "upper_mark_eV": -1.6}, "P 3p": {"electrons_per_atom": 3.8, "centre_eV": -4.39, "lower_mark_eV": -6.4, "upper_mark_eV": -0.8}}, "states_at_the_fermi_level_per_eV_per_atom": 0.28, "mean_states_per_eV_per_atom_in_ranges_from_the_fermi_level": {"−1.5 to 0 eV": 0.44, "−0.3 to 0 eV": 0.23, "0 to 0.3 eV": 0.3, "0 to 1.5 eV": 0.29}, "shares_at_the_fermi_level_percent": {"Pd 4d": 44, "P 3p": 26, "Sr 4d": 13, "the rest": 17}, "states_at_the_fermi_level_per_eV_per_atom_of_its_element": {"Sr 4d": 0.19, "Pd 4d": 0.21, "P 3p": 0.37}}, "structure": {"cell": {"a": 9.691, "b": 8.83, "c": 4.423, "beta": 90.47}, "sites": [["Sr", "2a", 0, 0, 0], ["Sr", "2a", 0.4813, 0, 0.0063], ["Pd", "2a", 0.2414, 0, 0.4513], ["Pd", "2a", 0.7418, 0, 0.5363], ["Pd", "4b", 0.0617, 0.2504, 0.5161], ["Pd", "4b", 0.2426, 0.2778, 0.0261], ["P", "4b", 0.3239, 0.247, 0.5283]], "relaxed_in": "r²SCAN", "starting_structure": "a calculated one from the Alexandria database"}, "ground_state": {"method": "r²SCAN", "program": "our DFT code", "energy_above_hull_meV_per_atom": 11, "magnetic_order": "none"}, "notes_on_the_results": {"notes": ["Within 1.5 eV of the Fermi level the density of states, per eV and atom and averaged over about 0.1 eV, is highest (0.82) at −1.05 eV. It stays above half of that from −1.23 to −0.78 eV. Within 1.5 eV of the Fermi level it is lowest (0.21) at −0.20 eV.", "The remaining notes are on the crystal's structure and ground state.", "The crystal lies 11 meV per atom above another structure of this formula, one from OQMD in space group I4_1md."]}, "run_times": {"this_property": ["Our DFT code, r²SCAN single point with density of states, 2 runs (10 atoms, 288 k-points, 1,500-point k-mesh for the density of states): 1.7 to 2.7 min each on 16 vCPUs (Intel Xeon).", "Of these, the runs added for the analysis of the shells (methods run: r²SCAN) used 28 vCPU-minutes.", "Of these, the runs added for the analysis of the Fermi level (methods run: r²SCAN) used 43 vCPU-minutes.", "A calculation may also rest on runs that weren't added for it."]}}